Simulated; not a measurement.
{"formula": "K2Ir(IO3)6", "space_group": "R-3", "property": "refractive index and optical absorption", "method": {"name": "r²SCAN by independent particles, moved to HSE06's gap, without excitons, local fields, phonons or spin–orbit coupling", "program": "dft", "known_error": "We have no test on magnets, and in our tests on 54 other crystals with direct gaps over 1.2 eV, it missed the refractive index measured below the gap by 3% on average."}, "notes": ["Spin–orbit coupling, which is left out, may change the gap and this spectrum.", "The onsets share the error of HSE06's gap. In our one test on a magnet of a 4d or 5d metal HSE06's gap was about 2 eV wider than the measured one, and in 44 magnetic insulators of 3d metals it missed by 0.7 eV on average.", "The remaining notes are on the crystal's structure and ground state.", "With spin–orbit coupling a gap in r²SCAN is usually too narrow, so it needn't be nearer the real one than the gap without.", "The magnetic orders were compared without spin–orbit coupling, which is strong on Ir, and can change which is lowest.", "r²SCAN can choose the wrong magnetic order, or give one to a crystal that really has none."], "caution": "Some of these results are doubtful; see the notes after them.", "values": {"refractive_index_at_long_wavelengths": 2.09, "electronic_permittivity": 4.37, "refractive_index_at_589_nm": 2.18, "refractive_index_at_589_nm_by_polarisation": {"across c": 2.18, "along c": 2.16}, "birefringence_at_long_wavelengths": 0.011, "birefringence_at_589_nm": 0.017, "abbe_number": null, "onset_of_direct_absorption_at_1_per_μm_eV": 2.39, "onset_above_band_gap_eV": 0.6, "onset_of_direct_absorption_at_10_per_μm_eV": 3.8, "direct_absorption_at_589_nm_per_μm": 0.59, "efficiency_of_an_ideal_solar_cell_0.5_μm_thick_by_direct_absorption_percent": 5.3}, "structure": {"cell": {"a": 11.248, "c": 11.377}, "sites": [["K", "6c", 0, 0, 0.3255], ["Ir", "3a", 0, 0, 0], ["I", "18f", 0.0177, 0.4093, 0.7748], ["O", "18f", 0.0556, 0.5728, 0.3608], ["O", "18f", 0.0677, 0.5404, 0.1187], ["O", "18f", 0.0912, 0.164, 0.1039]], "relaxed_in": "r²SCAN", "starting_structure": "a guess, made by putting other elements into another crystal's structure, and relaxing or resizing it with learned potentials"}, "ground_state": {"method": "r²SCAN", "program": "dft", "energy_above_hull_meV_per_atom": 0, "magnetic_order": "antiferromagnetic"}, "notes_on_the_results": {"notes": ["Every transition is moved up by 1.20 eV, which makes the least direct gap 1.79 eV, as in HSE06. That is also its band gap.", "The transition across r²SCAN's least direct gap is forbidden or nearly so: its Kane energy 2|p|²/m is under 0.01 eV. No transition at that point up to 3.0 eV higher has a mean Kane energy of 1 eV.", "Direct absorption that is under 1 per μm, but can still matter in a thick piece, begins at the least direct gap of 1.79 eV.", "Up to 9 eV, the mean ε₂, smoothed by 0.1 eV, has peaks of 0.17 at 2.4 eV, 2.0 at 4.3 eV, 5.0 at 5.8 eV and 6.3 at 7.2 eV.", "Light of 589 nm lies above the direct gap, so the index there is the real part of a complex one, which we haven't tested and which can change fast with the wavelength. The mean index rises by 0.0428 from 656 to 486 nm, for an Abbe number of 27.4, which doesn't count, since the crystal absorbs at or near those wavelengths.", "Sunlight (AM1.5G) offers 19.9 mA/cm² above the band gap of 1.79 eV, of which a film 500 nm thick on a mirror, with no reflection at its front, absorbs 4.0. With only the radiative loss of a perfect absorber with that gap, a film's efficiency would be 5.3%. That is as uncertain as the absorption near the edge.", "The shift exceeds the gap that it corrects, so the strength of the absorption near the edge is uncertain. Where that absorption is strong, the index is uncertain too, even at long wavelengths. In a magnet one shift for all transitions is crude, and those within an ion's own shell, which colour many such crystals, are missing. If p, d or f levels of Ir and I form a band edge, spin–orbit coupling mixes them, which can brighten a weak or forbidden transition, though not one that parity forbids.", "The remaining notes are on the crystal's structure and ground state.", "The spins lie 7.5 Å or more apart and hardly couple, so they would be paramagnetic at all but the lowest temperatures.", "The ground state's band edges weren't searched for again with spin–orbit coupling, so its gap with that may be too wide.", "Without a U, the gap in r²SCAN of a compound with moments on an open d shell can be several times too narrow.", "Spin–orbit coupling takes the ground state's largest spin moment from 0.48 to 0.33 μB."]}, "run_times": {"this_property": ["HSE06 single point with band energies (54 atoms, 9 k-points, bands at 3 k-points, spin-polarised): 73 s on 32 vCPUs (Intel Xeon).", "r²SCAN single point with independent-particle optics (54 atoms, 4×4×4 k-mesh, 427 bands, k·p interpolation between the k-points, spin-polarised): 4.3 min on 16 vCPUs (Intel Xeon).", "r²SCAN single point with independent-particle optics (54 atoms, 4×4×4 k-mesh, 1 k-point for the optics, 80 empty bands, spin-polarised): 2.0 min on 16 vCPUs (AMD EPYC).", "Together these used 2.3 vCPU-hours."]}}